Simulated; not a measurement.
{"formula": "ZrTiRh", "space_group": "P4/nmm", "property": "Bader charges", "method": {"name": "r²SCAN, with Bader's analysis of the density", "program": "our DFT code", "known_error": "In our tests on over 100 crystals, our DFT code's and VASP's mean charges of an element differed by 0.01 e in the median, and by about 0.3 e at most, in perchlorates, where our DFT code's match a calculation with all the electrons."}, "notes": ["A Bader charge is not an oxidation state: in a salt it's usually smaller, and in an alloy it also counts how the atoms share the space.", "Our own script averages the atoms' charges, and gives any maximum of the density on a bond between two like atoms of a non-metal or metalloid to those atoms.", "Electrons between the atoms, as in an electride, count as an atom's unless the density has a maximum there."], "caution": "Some of these results are doubtful; see the notes after them.", "structure": {"origin_choice": 2, "cell": {"a": 3.154, "c": 10.402}, "sites": [["Zr", "2c", 0.25, 0.25, 0.1039], ["Ti", "2c", 0.25, 0.25, 0.4181], ["Rh", "2c", 0.25, 0.25, 0.7245]], "relaxed_in": "r²SCAN", "starting_structure": "a calculated one from the Open Quantum Materials Database"}, "values": {"mean_charges_e": {"Zr": null, "Ti": 0.89, "Rh": -1.64}, "mean_basin_volumes_Å3": {"Zr": 16.6, "Ti": 12.3, "Rh": 22.1}, "electrons_outside_the_atoms_per_formula_unit": null}, "ground_state": {"method": "r²SCAN", "program": "our DFT code", "energy_above_hull_meV_per_atom": 75, "magnetic_order": "none"}, "notes_on_the_results": {"notes": ["The density has maxima away from the nuclei, whose 0.16 electrons per formula unit belong to no atom.", "Some are so faint that a small change of the density could remove them. Zr has +0.91 e with them and about +0.78 without, so its charge is not settled.", "The remaining notes are on the crystal's structure and ground state.", "The crystal lies 75 meV per atom above another structure of this formula, one from Alexandria in space group Imma."]}, "run_times": {"this_property": ["Our DFT code, r²SCAN single point with Bader charges (6 atoms, 864 k-points): 21 s on 4 vCPUs (AMD EPYC)."]}}